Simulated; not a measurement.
{"formula": "Ag2H2P2O7", "space_group": "Fddd", "property": "band gap", "method": {"name": "HSE06, without phonons or spin–orbit coupling, but for the values that name the coupling", "program": "dft", "known_error": "In our tests on crystals other than halides to which it gave 4 to 6 eV, HSE06 missed 14 measured band gaps by 0.4 eV on average, nearly always too narrow, and 28 edges of absorption by as much, either way."}, "values": {"band_gap_eV": 4.02, "gap_type": "direct", "valence_top_at": "Γ", "conduction_bottom_at": "Γ", "least_direct_gap_eV": 4.02, "band_gap_with_spin_orbit_eV": 3.97}, "structure": {"origin_choice": 2, "cell": {"a": 7.07, "b": 12.284, "c": 27.544}, "sites": [["Ag", "32h", 0.0225, 0.2668, 0.4236], ["H", "16f", 0.125, 0.4424, 0.125], ["H", "16g", 0.125, 0.125, 0.5102], ["P", "32h", 0.031, 0.0197, 0.3024], ["O", "16g", 0.125, 0.125, 0.2778], ["O", "32h", 0.0312, 0.0444, 0.7423], ["O", "32h", 0.075, 0.2862, 0.3341], ["O", "32h", 0.1081, 0.3088, 0.6682]], "relaxed_in": "r²SCAN", "starting_structure": "a measured one from the Crystallography Open Database"}, "ground_state": {"method": "r²SCAN", "program": "dft", "energy_above_hull_meV_per_atom": 0, "band_gap_eV": 2.6, "magnetic_order": "none"}, "notes_on_the_results": {"notes": ["The gap with spin–orbit coupling is HSE06's, less the 0.05 eV that the coupling takes from the gap in r²SCAN on this structure."]}, "run_times": {"this_property": ["HSE06 single point with band energies (52 atoms, 15 k-points, bands at 6 k-points): 59 s on 16 vCPUs (AMD EPYC).", "r²SCAN+SOC single point with band energies (52 atoms, 15 k-points, with a search for the band edges over many further k-points): 40 s on 16 vCPUs (AMD EPYC).", "Together these used 26 vCPU-minutes.", "Of these, the runs added for a study of the band edges with spin–orbit coupling (methods run: r²SCAN+SOC) used 11 vCPU-minutes.", "A calculation may also rest on runs that weren't added for it."]}}